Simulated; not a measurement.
{"formula": "CaGd2O4", "space_group": "Pnma", "property": "magnetic ground state among collinear orders", "method": {"name": "r²SCAN", "program": "dft", "known_error": "On compounds whose moments are Gd's in our tests, it told rightly whether a magnet has a net moment or is an antiferromagnet in 74 of 88, and gave a net moment to 14 of the 68 antiferromagnets. Its competing phases and elements may have used any of our builds. Put on one zero, their energies agreed within 0.13 meV per atom in nine of ten, but about one magnetic run in fifty ended in another state."}, "notes": ["The moments are spins alone, and a site's is that within a sphere whose radius is about 0.4 of its atom's shortest bond.", "A label such as Gd1 counts that element's sites, in the structure's order.", "The gap in r²SCAN is typically 20 to 30% too narrow, by our tests."], "caution": "Some of these results are doubtful; see the notes after them.", "values": {"magnetic_order": "antiferromagnetic", "kind_of_order_is_decided_in_this_method": true, "net_moment_μB_per_formula_unit": 0.0, "site_moments_μB": {"Gd1": [6.81, -6.81], "Gd2": [6.85, -6.85]}, "list_of_orders": [{"order": "the ground state's order (spins opposed in none of the Gd1–Gd1 pairs at 3.44 Å, all at 3.49 Å and none of the Gd1–Gd2 pairs at 5.27 Å)", "energy_meV_per_magnetic_atom": -3.7}, {"order": "spins opposed in all of the Gd1–Gd1 pairs at 3.44 Å, half at 3.49 Å, all of the Gd1–Gd2 pairs at 5.27 Å and all of the Gd2–Gd2 pairs at 5.92 Å", "energy_meV_per_magnetic_atom": -3.5}, {"order": "spins opposed in all of the Gd1–Gd1 pairs at 3.44 Å, half at 3.49 Å, all of the Gd1–Gd2 pairs at 5.27 Å and none of the Gd2–Gd2 pairs at 5.92 Å", "energy_meV_per_magnetic_atom": -3.4}, {"order": "parallel spins", "energy_meV_per_magnetic_atom": 0}]}, "structure": {"cell": {"a": 9.758, "b": 3.44, "c": 11.807}, "sites": [["Ca", "4c", 0.2537, 0.25, 0.1467], ["Gd", "4c", 0.0646, 0.25, 0.8828], ["Gd", "4c", 0.0984, 0.25, 0.3919], ["O", "4c", 0.0182, 0.25, 0.2101], ["O", "4c", 0.0661, 0.25, 0.5868], ["O", "4c", 0.2728, 0.25, 0.8055], ["O", "4c", 0.3519, 0.25, 0.5109]], "relaxed_in": "r²SCAN", "starting_structure": "a calculated one from the Alexandria database"}, "ground_state": {"method": "r²SCAN", "program": "dft", "energy_above_hull_meV_per_atom": 75}, "notes_on_the_results": {"notes": ["By their coarse meshes of k-points, the list's energies can be several meV off.", "Spins are parallel out to 3.44 Å, and opposed in all of the Gd1–Gd1 pairs at 3.49 Å and in all of the Gd2–Gd2 pairs at 3.63 Å. The spins form alternating (010) layers, 1.7 Å apart. The pairs that O bridges at over 140° are Gd–O–Gd at 5.27 Å (178°), all parallel.", "This is the lowest state found from 52 collinear starts. The list's distances and energies, per Gd, are from rougher runs with fewer k-points, on the structure relaxed from parallel spins. With the full k-points, and relaxed only where that promised a gain, this state lies 3.7 meV per Gd below parallel spins. Relaxing this order promised next to no gain, so its structure is the one to which the parallel start relaxed. The list leaves out further states, from −3.4 up."]}}